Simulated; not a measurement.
{"formula": "Y2Mo4O15", "space_group": "P2_1/c", "property": "doping limits", "method": {"name": "r²SCAN supercells of the charged native defects, at one k-point, corrected for their size, and set against HSE06's band edges", "program": "VASP 6.6.1, with our DFT code for the band edges and the permittivity, and pydefect 0.10.1 for the correction", "known_error": "Where two crystals' limits differed by 0.75 eV or more, the one with the lower value had reached the higher measured carrier density in 26 of 26 p-type pairs, mostly against three oxides, and 36 of 47 n-type ones, and in wide gaps the limits can be too hopeful by 0.7 eV or more."}, "notes": ["A limit is the Fermi level at which the first of these native defects costs nothing, and says nothing of whether a dopant dissolves or is shallow.", "Aligned by the mean electrostatic potential, HSE06's valence-band top lies 0.69 eV below r²SCAN's, and its conduction-band bottom 0.35 eV above r²SCAN's, whose gap is 3.76 eV with the supercell's settings. HSE06 can make a gap this wide too narrow, and both limits too hopeful. In our tests the limits were up to 0.7 eV too hopeful in main-group oxides and nitrides, and the gaps fell shortest in salts, while those of titanates and a tantalate were about right. The chemical potentials are bounded by the crystal's competing phases, calculated in our DFT code with r²SCAN at 0 K, and by O₂ at 1000 K and 1 bar, with free energies from CODATA and the NIST-JANAF tables. Any lower form of its own formula is ignored.", "The remaining notes are on the crystal's structure and ground state.", "In a wide-gap oxide of Ti, V, Nb, Ta, Mo or W, the gap in r²SCAN is typically 0 to 15% below the measured edge of absorption, by our tests."], "caution": "Some of these results are doubtful; see the notes after them.", "values": {"host_band_gap_eV": 4.8, "p_type_limit_above_valence_band_eV": 2.0, "n_type_limit_below_conduction_band_eV": 0.41, "growth_for_these_limits": "the best for each doping", "are_only_lower_bounds": true}, "structure": {"cell": {"a": 6.818, "b": 9.605, "c": 10.587, "beta": 105.27}, "sites": [["Y", "4e", 0.2892, 0.0231, 0.7246], ["Mo", "4e", 0.1196, 0.0962, 0.1551], ["Mo", "4e", 0.4195, 0.7435, 0.9893], ["O", "2a", 0, 0, 0], ["O", "4e", 0.0523, 0.0292, 0.2914], ["O", "4e", 0.1108, 0.2227, 0.6461], ["O", "4e", 0.2557, 0.6352, 0.3843], ["O", "4e", 0.2814, 0.6529, 0.0821], ["O", "4e", 0.3767, 0.0567, 0.1812], ["O", "4e", 0.3802, 0.168, 0.9006], ["O", "4e", 0.4791, 0.1266, 0.6039]], "relaxed_in": "r²SCAN", "starting_structure": "a measured one from the Crystallography Open Database"}, "ground_state": {"method": "r²SCAN", "program": "our DFT code", "energy_above_hull_meV_per_atom": 0, "magnetic_order": "none"}, "notes_on_the_results": {"notes": ["The limits are from vacancies of Y, Mo and O; the vacancies of whole Mo₂O₇ and MoO₄ ions; interstitial Y, Mo and O; the antisites O on Y, O on Mo, Y on O, Mo on O, Mo on Y and Y on Mo. Of the sites of O, only three were calculated. Net charges are in brackets, with any spin. With its electrons paired, each is taken at its usual charges, or, if it has none, at growing charges of both signs, up to one that is too great for it, and beyond 4 only as far as its ions' full charges lead. Unpaired electrons are tried where one of those states has a level for them. A listed state needn't be the defect's stable one anywhere in the gap, and at a high charge may include carriers that the host traps beside it. No molecular ion was calculated as an interstitial. The supercell has 84 atoms, and its images lie 11.0 Å apart. There, at one mean-value k-point, away from Γ, VASP relaxed 118 defect structures with PBEsol, and then, with r²SCAN, each defect's best at each charge that it held. A relaxation stops, often at its first step in the second functional, once it is predicted to gain under 4 meV more in the first or 8 meV in the second, and that gain is counted. One that runs out of steps may have up to 50 meV left. The size correction (after Kumagai and Oba) uses a static permittivity of 8.0 to 9.1 by axis.", "p-type limit: 2.00 eV, counted from the valence-band top into the gap. With the Fermi level there, the O vacancy (2+) costs nothing. This is in the growth that favours p-type doping most, with chemical potentials, counted from the elements at 0 K, of −9.16 eV for Y, −4.98 eV for Mo and −1.10 eV for O, in equilibrium with O₂ gas at 1000 K and 1 bar and solid MoO₃ (structure by analogy).", "In that growth, with the Fermi level at the valence-band top, the formation energies, in the order in which the donors would pin it, are −4.00 eV for the O vacancy (2+), −5.08 eV for interstitial Y (3+), −4.68 eV for Mo on Y (3+), −2.98 eV for Mo on Y (2+, spin 1/2), −2.96 eV for the MoO₄ vacancy (2+), −2.82 eV for the Mo₂O₇ vacancy (2+), −6.31 eV for interstitial Mo (5+, spin 1/2), −6.27 eV for Y on O (5+), −6.60 eV for interstitial Mo (6+), −4.14 eV for Y on O (4+, spin 1/2), −4.34 eV for Mo on O (5+, spin 1/2), −4.45 eV for Mo on O (6+), −2.21 eV for the Mo₂O₇ vacancy (3+, spin 1/2), −4.84 eV for Mo on O (7+, spin 1/2), −0.54 eV for the O vacancy (+, spin 1/2), −2.05 eV for Mo on O (4+), −1.23 eV for Y on O (3+), 0.26 eV for Mo on O (3+, spin 3/2), 1.64 eV for Y on O (2+, spin 1/2), 1.45 eV for the MoO₄ vacancy (+, spin 1/2), 6.20 eV for O on Mo (3+, spin 1/2), 6.30 eV for O on Y (3+), 4.56 eV for Mo on O (2+), 6.25 eV for O on Y (2+, spin 1/2), 6.95 eV for O on Mo (2+), 5.18 eV for Y on O (+, spin 1), 7.10 eV for O on Y (+, spin 1), 7.30 eV for Mo on O (+, spin 1/2) and 8.21 eV for O on Mo (+, spin 1/2). Where a defect costs more at a greater charge, by these energies it never takes that charge with the Fermi level in the gap. For Mo on O (8+) there is only a rough estimate from PBEsol, by which it would pin the Fermi level later. Around the O vacancy (2+), one O atom nearby moves 3.1 Å, into the empty site (so that the vacancy is then on that atom's site), and then has 1 Mo at 1.73 Å and 1 Y at 2.32 Å.", "n-type limit: 0.41 eV, counted from the conduction-band bottom into the gap. With the Fermi level there, interstitial O (2−) costs nothing. This is in the growth that favours n-type doping most, with chemical potentials, counted from the elements at 0 K, of −8.19 eV for Y, −3.33 eV for Mo and −1.67 eV for O, in equilibrium with solid Y₂Mo₃O₁₂ (structure by analogy) and solid Mo₄O₁₁ from OQMD. The limit depends on how stable solid Y₂Mo₃O₁₂ and solid Mo₄O₁₁ really are, for which only a predicted structure was used.", "In that growth, with the Fermi level at the conduction-band bottom, the formation energies, in the order in which the acceptors would pin it, are −0.83 eV for interstitial O (2−), −0.66 eV for the Y vacancy (3−), 0.74 eV for O on Y (5−), 1.47 eV for O on Y (4−, spin 1/2), 2.01 eV for Y on Mo (3−), 0.82 eV for interstitial O (−, spin 1/2), 5.11 eV for the Mo vacancy (6−), 5.05 eV for the Mo vacancy (5−, spin 1/2), 2.15 eV for the Y vacancy (2−, spin 1/2), 3.93 eV for O on Y (3−), 6.06 eV for O on Mo (4−), 3.39 eV for Y on Mo (2−, spin 1/2), 5.69 eV for O on Mo (3−, spin 1/2), 3.83 eV for O on Y (2−, spin 1/2), 7.71 eV for O on Mo (2−), 8.83 eV for Mo on O (2−), 6.54 eV for O on Y (−), 8.83 eV for Mo on O (−, spin 1/2) and 8.91 eV for O on Mo (−, spin 1/2). Where a defect costs more at a greater charge, by these energies it never takes that charge with the Fermi level in the gap. For a lower form of the Mo vacancy (6−) and O on Mo (6−) there is only a rough estimate from PBEsol, by which each would pin the Fermi level later. Interstitial O (2−) has 2 Mo at 1.90 to 2.06 Å, and one O atom has moved 1.2 Å away from it.", "O on Mo (4+) is left out, since it doesn't hold that charge here, and takes electrons from the valence band or from distant atoms. O on Mo (8−), O on Mo (7−), Y on O (−), Mo on O (4−) and Mo on O (3−) are left out, since each doesn't hold that charge here, and gives electrons to the conduction band or to distant atoms. Whether a defect holds a charge was tested only in PBEsol or r²SCAN, so a state that is left out might be held with the Fermi level between r²SCAN's band edge and HSE06's. A hole or an electron in a wide orbital that is made of a band's own states is taken to move with that band's edge from r²SCAN to HSE06. The formation energies above include that change, which is 0.69 eV for the Mo₂O₇ vacancy (3+, spin 1/2) and 0.35 eV for the MoO₄ vacancy (+, spin 1/2).", "A self-trapped electron in the perfect crystal, which isn't counted here, costs nothing with the Fermi level 0.68 eV below the conduction-band bottom, so by this method it pins the Fermi level there first."]}, "run_times": {"this_property": ["Our DFT code, r²SCAN single point (42 atoms, 20 k-points): 65 s on 4 vCPUs (Intel Xeon Platinum 8259CL).", "Our DFT code, HSE06 single point with band energies (42 atoms, 12 k-points, bands at 2 k-points): 2.4 min on 32 vCPUs (AMD EPYC).", "Our DFT code, r²SCAN single point with band energies (42 atoms, 36 k-points, bands at 4 k-points): 15 s on 16 vCPUs (AMD EPYC).", "Our DFT code, r²SCAN DFPT Γ-point phonons, permittivity and Born charges with their ground state (42 atoms, 20 k-points, further k-points of its own for the field's response): 2.8 min on 16 vCPUs (AMD EPYC).", "pydefect, finite-size charge corrections, 169 runs: 2 to 4 s each on 4 vCPUs, summing to 6.4 min.", "Its runs, timed or not, include those on the perfect crystal, and any on an element, but not those behind its hull of competing phases."]}}